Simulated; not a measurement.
{"series": "Interstitial O at the dislocations of BAs", "what_changes": "the dislocation", "about": "These values are gathered from the members' own records, and the series may have further members that aren't given here. A pair of members is compared in the methods that have both. The methods disagree on it if two put it in opposite orders, each by more than any stated margin, and it's otherwise too close to tell if one is within that margin. Signs are counted likewise. A percentage is null where the mean size is within the margin. Agreement between methods doesn't show that they're right.", "quantities": [{"quantity": "the binding energy at the best place found, with the Fermi level at mid-gap unless a note says otherwise, in eV (positive for attraction)", "methods_and_checks": ["Plane-wave PAW DFT, on periodic arrays of dislocations 1 to 4 nm apart. r²SCAN relaxed the structures, and the other methods are single points. This kind of calculation missed its small check against measurements. In Si, r²SCAN binds neutral O 44% and neutral B 90% more strongly than measured, and neutral Au 53% more weakly, though measurements average over sites. A weaker check of sites, mostly against images of nitride alloys, passed with 9 of 10: in eight cases in GaN, AlN and diamond (four from one experiment) r²SCAN puts the solute on the observed side of the core, as its size alone would, and in GaN it picks the dislocation that gathers more Al, but not the one that gathers more Mg. Binding energies in other hosts, and the charge levels, are unchecked."], "members": [{"member": "90° Shockley partial (As core; double period)", "note": "Its Fermi level is 15% of the way up the gap. Its record lists doubts.", "r²SCAN": 2.16, "HSE06": 2.17, "dielectric-dependent r²SCAN hybrid": 2.2}, {"member": "90° Shockley partial (B core; double period)", "note": "In r²SCAN the clean cell would itself take up charge at that Fermi level, so the neutral line isn't the true reference there.", "r²SCAN": 2.34, "HSE06": 2.34, "dielectric-dependent r²SCAN hybrid": 2.38}, {"member": "30° Shockley partial (As core)", "note": "In r²SCAN the clean cell would itself take up charge at that Fermi level, so the neutral line isn't the true reference there.", "r²SCAN": 1.77, "HSE06": 1.78, "dielectric-dependent r²SCAN hybrid": 1.8}, {"member": "30° Shockley partial (B core)", "note": "In r²SCAN the clean cell would itself take up charge at that Fermi level, so the neutral line isn't the true reference there.", "r²SCAN": 2.24, "HSE06": 2.22, "dielectric-dependent r²SCAN hybrid": 2.28}], "agreement": {"margin": 0.03, "all methods": {"on_each_member's_sign": {"agree": 4, "disagree": 0}, "on_each_pair's_order": {"agree": 6, "disagree": 0}}, "HSE06 against r²SCAN": {"on_each_member's_sign": {"agree": 4, "disagree": 0}, "on_each_pair's_order": {"agree": 6, "disagree": 0}, "mean_difference": 0.0, "mean_absolute_difference_as_percent_of_the_mean_size": 0.5, "mean_absolute_difference_in_changes_between_members_as_percent_of_their_mean_size": 5.6}, "dielectric-dependent r²SCAN hybrid against r²SCAN": {"on_each_member's_sign": {"agree": 4, "disagree": 0}, "on_each_pair's_order": {"agree": 6, "disagree": 0}, "mean_difference": 0.0375, "mean_absolute_difference_as_percent_of_the_mean_size": 1.8, "mean_absolute_difference_in_changes_between_members_as_percent_of_their_mean_size": 1.7}}}]}